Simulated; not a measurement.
{"formula": "AgMnO4", "space_group": "P2_1/c", "property": "effective masses", "method": {"name": "r²SCAN without spin–orbit coupling or phonons, as the bare bands' conductivity masses, averaged over each edge's carriers at 300 K", "program": "The DFT code and BoltzTraP2 26.3.1", "known_error": "We have no test on the edges of a gap that may lie between d levels, whose masses depend strongly on the functional."}, "notes": ["A carrier's mass is the harmonic mean over directions.", "The distance to the next band is the least at one k-point, among the states within 0.1 eV of the edge.", "Coordinates of k are in the reciprocal axes of the conventional cell.", "The remaining notes are on the crystal's structure and ground state.", "r²SCAN puts Cu's and Ag's filled d levels too high, so such a compound's gap is typically 0.8 to 1.5 eV too narrow, and can close."], "caution": "Some of these results are doubtful; see the notes after them.", "structure": {"cell": {"a": 5.568, "b": 8.269, "c": 8.687, "beta": 126.11}, "sites": [["Ag", "4e", 0.0986, 0.0395, 0.343], ["Mn", "4e", 0.3915, 0.6884, 0.6532], ["O", "4e", 0.1973, 0.646, 0.0892], ["O", "4e", 0.23, 0.5612, 0.4826], ["O", "4e", 0.2818, 0.2264, 0.788], ["O", "4e", 0.4212, 0.6152, 0.8369]], "relaxed_in": "r²SCAN", "starting_structure": "a measured one from the Crystallography Open Database"}, "values": {"electron_mass_mₑ": 2.9, "electron_masses_by_direction_mₑ": {"along a": 1.7, "along b": 2.8, "normal to the ab plane": 11}, "electron_density_of_states_mass_mₑ": 3.5, "effective_density_of_conduction_states_at_300_K_per_cm3": 1.6e+20, "conduction_bottom_at": "zone-boundary point k = (0.5, 0, 0)", "distance_to_the_next_conduction_band_eV": 0.0, "hole_mass_mₑ": 1.8, "hole_masses_by_direction_mₑ": {"at 4° from a": 0.89, "along b": 2.7, "at 4° from the normal to the ab plane": 8.0}, "hole_density_of_states_mass_mₑ": 3.6, "effective_density_of_valence_states_at_300_K_per_cm3": 1.7e+20, "valence_top_at": "near k = (0.48, 0, −0.38)", "distance_to_the_next_valence_band_eV": 0.0}, "ground_state": {"method": "r²SCAN", "program": "dft", "energy_above_hull_meV_per_atom": 75, "magnetic_order": "none"}, "notes_on_the_results": {"notes": ["The gap of these bands, 0.73 eV, is well under HSE06's with spin–orbit coupling, 1.42, but HSE06 can overstate the gaps of such compounds, so either may be the nearer."]}, "run_times": {"this_property": ["r²SCAN single point with band energies, 7 runs (24 atoms, 72 k-points): from 9 s (bands at 1 k-point) to 34 s (bands at 320 k-points) on 16 vCPUs (AMD EPYC), summing to 2.6 min.", "BoltzTraP2, band interpolation and Boltzmann transport (24 atoms, 10 bands, 577 irreducible k-points): 23 s on 4 vCPUs (AMD EPYC).", "Together these used 43 vCPU-minutes."]}}